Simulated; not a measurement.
{"formula": "Zr3RuRh2Ga3", "space_group": "P-62m", "property": "Bader charges", "method": {"name": "r²SCAN, with Bader's analysis of the density", "program": "our DFT code", "known_error": "In our tests on over 100 crystals, our DFT code's and VASP's mean charges of an element differed by 0.01 e in the median, and by about 0.3 e at most, in perchlorates, where our DFT code's match a calculation with all the electrons."}, "notes": ["A Bader charge is not an oxidation state: in a salt it's usually smaller, and in an alloy it also counts how the atoms share the space.", "Our own script averages the atoms' charges, and gives any maximum of the density on a bond between two like atoms of a non-metal or metalloid to those atoms.", "Electrons between the atoms, as in an electride, count as an atom's unless the density has a maximum there."], "structure": {"cell": {"a": 7.31, "c": 3.265}, "sites": [["Zr", "3f", 0.3884, 0, 0], ["Ru", "1a", 0, 0, 0], ["Rh", "2d", "1/3", "2/3", 0.5], ["Ga", "3g", 0.7229, 0, 0.5]], "relaxed_in": "r²SCAN", "starting_structure": "a calculated one from the Open Quantum Materials Database"}, "values": {"mean_charges_e": {"Zr": 1.59, "Ru": -1.1, "Rh": -1.58, "Ga": -0.17}, "mean_basin_volumes_Å3": {"Zr": 13.7, "Ru": 19.8, "Rh": 21.4, "Ga": 15.8}}, "ground_state": {"method": "r²SCAN", "program": "our DFT code", "energy_above_hull_meV_per_atom": 13, "magnetic_order": "none"}, "run_times": {"this_property": ["Our DFT code, r²SCAN single point with Bader charges (9 atoms, 735 k-points): 40 s on 4 vCPUs (AMD EPYC)."]}}